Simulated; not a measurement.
{"formula": "Ba2Pd3Al9", "space_group": "C2/c", "property": "Bader charges", "method": {"name": "r²SCAN, with Bader's analysis of the density", "program": "our DFT code", "known_error": "In our tests on over 100 crystals, our DFT code's and VASP's mean charges of an element differed by 0.01 e in the median, and by about 0.3 e at most, in perchlorates, where our DFT code's match a calculation with all the electrons."}, "notes": ["Sites are numbered by element in the order of the structure's list, and are given only where an element's atoms differ by 0.05 e or more.", "A Bader charge is not an oxidation state: in a salt it's usually smaller, and in an alloy it also counts how the atoms share the space.", "Our own script averages the atoms' charges, and gives any maximum of the density on a bond between two like atoms of a non-metal or metalloid to those atoms.", "Electrons between the atoms, as in an electride, count as an atom's unless the density has a maximum there."], "values": {"mean_charges_e": {"Ba": 0.96, "Pd": -2.57, "Al": 0.64}, "charges_of_unlike_sites_e": {"Al1": 0.47, "Al2": 0.71, "Al3": 0.93, "Al4": 0.37, "Al5": 0.66}, "mean_basin_volumes_Å3": {"Ba": 23.9, "Pd": 29.3, "Al": 14.6}}, "structure": {"cell": {"a": 13.734, "b": 7.829, "c": 10.969, "beta": 115.08}, "sites": [["Ba", "8f", 0.169, 0.083, 0.2489], ["Pd", "4c", 0.25, 0.25, 0], ["Pd", "8f", 0.0833, 0.2476, 0.5006], ["Al", "4e", 0, 0.38, 0.25], ["Al", "8f", 0.0604, 0.0914, 0.9273], ["Al", "8f", 0.0935, 0.4165, 0.0358], ["Al", "8f", 0.0978, 0.3247, 0.7462], ["Al", "8f", 0.2206, 0.4214, 0.4314]], "relaxed_in": "r²SCAN", "starting_structure": "a calculated one from the Alexandria database"}, "ground_state": {"method": "r²SCAN", "program": "our DFT code", "energy_above_hull_meV_per_atom": 79, "magnetic_order": "none"}, "run_times": {"this_property": ["Our DFT code, r²SCAN single point with Bader charges (28 atoms, 196 k-points): 51 s on 16 vCPUs (Intel Xeon)."]}}